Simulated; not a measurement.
{"formula": "GaAl3N4", "space_group": "Pmn2_1", "property": "point defect", "of": {"defect": "C on N's site", "site": ["N", "2a", 0, 0.1651, 0.3899]}, "method": {"name": "r²SCAN supercell at one k-point, searched from several starting structures in PBEsol, corrected for its size, and set against HSE06's band edges", "program": "VASP 6.6.1, with our DFT code for the band edges and the permittivity, and pydefect 0.10.1 for the correction", "known_error": "Twenty-four acceptors' levels were 0.26 eV from measured ones on average, and mostly too deep; formation energies were 0.5 eV off for Schottky and Frenkel pairs, nearly all in halides, and a like calculation of neutral oxygen vacancies was 0.8 eV off."}, "notes": ["N₂ is taken as no richer than at 1000 K and 1 bar, and all else is at 0 K.", "The remaining notes are on the crystal's structure and ground state.", "The gap in r²SCAN is typically 20 to 30% too narrow, by our tests."], "structure": {"cell": {"a": 6.248, "b": 5.41, "c": 5.039}, "sites": [["Ga", "2a", 0, 0.1661, 0], ["Al", "2a", 0, 0.8314, 0.4996], ["Al", "4b", 0.2499, 0.3339, 0.4995], ["N", "2a", 0, 0.1651, 0.3899], ["N", "2a", 0, 0.8248, 0.876], ["N", "4b", 0.2444, 0.6631, 0.3758]], "relaxed_in": "r²SCAN", "starting_structure": "a calculated one from the Alexandria database"}, "values": {"host_band_gap_eV": 4.96, "stable_charges": null, "transition_levels": [{"charges": "+2/+1", "above_valence_band_eV": null, "below_conduction_band_eV": null}, {"charges": "+1/0", "above_valence_band_eV": null, "below_conduction_band_eV": null}, {"charges": "0/-1", "above_valence_band_eV": 1.68, "below_conduction_band_eV": 3.29}], "formation_energy_with_fermi_level_at_valence_band_top_eV": {"+3": null, "+2": null, "+1": null, "0": 3.49, "-1": 5.17}, "formation_energy_with_fermi_level_in_mid_gap_eV": 2.69, "growth_for_these_energies": {"favours_the_defect": "most", "chemical_potentials_from_elements_at_0_K_eV": {"C": 0.0, "N": -1.31}, "in_equilibrium_with": ["elemental C", "elemental Ga", "solid AlN from the Materials Project"]}, "unpaired_electrons": {"+2": null, "+1": null, "0": 1, "-1": 0}, "capture_of_a_carrier": {"charge_before": 0, "captures": "electron", "zero_phonon_line_eV": 3.29, "relaxation_energy_eV": 0.73, "mean_phonon_energy_meV": 76, "huang_rhys_factor": null, "classical_barrier_to_nonradiative_capture_eV": null, "emission_peak_if_radiative_eV": 2.56, "emission_width_at_300_K_eV": 0.59}}, "ground_state": {"method": "r²SCAN", "program": "our DFT code", "energy_above_hull_meV_per_atom": 2, "magnetic_order": "none"}, "notes_on_the_results": {"notes": ["Charges from +3 to −1 were calculated, in a supercell of 64 atoms whose images lie 9.7 Å apart. There, at one mean-value k-point, away from Γ, VASP relaxed 18 defect structures with PBEsol, and then, with r²SCAN, the best at each charge that the defect held. A relaxation stops, often at its first step in the second functional, once it is predicted to gain under 4 meV more in the first or 8 meV in the second, and that gain is counted. One that runs out of steps may have up to 50 meV left. The size correction (after Kumagai and Oba) uses a static permittivity of 8.1 to 9.4 by axis. Of three sites it is on the one that is lowest at a charge of −1, by 0.03 and 0.07 eV in PBEsol. Its other charges were started only there, and on another site its levels may differ.", "Aligned by the mean electrostatic potential, HSE06's valence-band top lies 0.64 eV below r²SCAN's, and its conduction-band bottom 0.12 eV above r²SCAN's, whose gap is 4.20 eV with the supercell's settings. Unless it is said below, a deep level stays put while those edges move, so its depth changes by that edge's shift.", "At a charge of −1, it has 3 Al at 1.90 Å and 1 Ga at 1.93 Å, where N had 3 Al at 1.89 Å and 1 Ga at 1.96 Å. At a charge of 0, with one unpaired electron and 52% of the atoms' spin on one C, it has 3 Al at 1.95 to 1.99 Å and 1 Ga at 1.96 Å, where N had 3 Al at 1.89 Å and 1 Ga at 1.96 Å. At a charge of +1, with two unpaired electrons and 48% of the atoms' spin on one C, it has 1 Ga at 1.96 Å and 3 Al at 2.05 Å, where N had 3 Al at 1.89 Å and 1 Ga at 1.96 Å. At a charge of +2, with three unpaired electrons and 44% of the atoms' spin on one C, it has 3 Al at 2.07 Å and 1 Ga at 2.12 Å, where N had 3 Al at 1.89 Å and 1 Ga at 1.96 Å.", "These energies put the crystal 2 meV per atom above its competing phases of other formulas, which is within the functional's error, so it is taken as level with them, which narrows the chemical potentials' range or fixes them.", "At a charge of 0 the defect can capture an electron from the conduction-band bottom, which frees 3.29 eV. The atoms then move, by 1.3 amu^½ Å in mass-weighted distance, and give 0.73 eV to phonons, so the emission peaks at 2.56 eV. Of that relaxation, 0.24 eV is the correction for the cell's size, mostly for the ions' polarisation beyond it. The motion and its forces are only those within the cell. By the forces that set off that motion, the phonons' mean energy is 76 meV. That makes the band 0.56 eV wide at half its height in the cold, and 0.59 eV at 300 K. The classical barrier to capture and the Huang–Rhys factor are too sensitive to the small forces that were left on the initial structure to be given. Any error in HSE06's gap passes into these energies. Stiff modes rule the phonons' mean energy, so a Huang–Rhys factor made from it would be a lower bound. In our tests in GaN, this method's emission peaks were 0.15 to 0.9 eV too low.", "Where this defect's charge is +3, an atom has left its site, or a carrier lies some way off, so the defect has no clear centre. The size correction's point charge is then put at whichever of several places, among the defect's parts, makes the correction largest. One point charge describes so extended a defect only roughly, so that energy and its levels are less sure.", "This method gives each carrier all of its band edge's move from r²SCAN to HSE06, or none of it, though a carrier may really take a part. Carriers that several atoms near the defect share are given none, which may leave the calculated state too low at a charge of +3, +2, +1 and 0. So the energy at a charge of +2 or +1 turns on that, and isn't settled. That leaves the list of stable charges and the levels (+2/+1) and (+1/0) unsettled.", "At a charge of +3, where it isn't stable, the last carriers may be the band's own, which only so small a cell holds near the defect. The size correction reaches 2.2 eV, so the energy at a charge of +3 is less sure. Each charge's spin was chosen in PBEsol, at a k-point that splits degenerate levels, so a higher one may be the true one. Only the nearest neighbours are listed, so longer bonds may be left out. HSE06 often makes so wide a gap too narrow, by a few tenths of an eV or, in the widest, by over 2 eV, so levels may lie further from one edge or both than is given, and one just inside the true gap may be missed. The edges' error also passes into the formation energies of charged states, and of those with a shallow or localised carrier.", "With two or more holes, this defect may have a lower structure than the search found, since the atoms around it can then bond or move in more ways than were tried. So the values that this is likeliest to change aren't given, and the others are for the structures that were found."]}, "run_times": {"this_property": ["Our DFT code, r²SCAN single point (16 atoms, 54 k-points): 5 s on 4 vCPUs (AMD EPYC).", "Our DFT code, HSE06 single point (16 atoms, 36 k-points): 19 s on 16 vCPUs (AMD EPYC).", "Our DFT code, r²SCAN single point with band energies (16 atoms, 108 k-points, bands at 4 k-points): 7 s on 4 vCPUs (AMD EPYC).", "Our DFT code, r²SCAN DFPT Γ-point phonons, permittivity and Born charges with their ground state (16 atoms, 54 k-points, further k-points of its own for the field's response): 25 s on 16 vCPUs (AMD EPYC).", "pydefect, finite-size charge corrections, 22 runs: 2 to 3 s each on 4 vCPUs (AMD EPYC), summing to 53 s.", "Its runs, timed or not, include those on the perfect crystal, and any on an element, but not those behind its hull of competing phases."]}}